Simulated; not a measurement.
{"formula": "ZnIn2Te4", "space_group": "I-4", "property": "the gap and the moments in a hybrid functional", "method": {"name": "a hybrid functional, starting from the crystal as relaxed in r²SCAN+rVV10", "program": "dft", "settings": {"hybrid": "r2SCANh"}, "run_in": "r²SCANh", "as_run": ["The DFT code calculated the crystal as relaxed in r²SCAN+rVV10, with no atom moved, in r²SCANh, which has 10% exact exchange at every range, with the rest of exchange and correlation from r²SCAN."], "in_general": "Bands and any moments are made self-consistent in the hybrid from the ground state's magnetic order, with atoms held and without spin–orbit coupling. The less a crystal screens, the more exact exchange it needs. In our tests against 125 nonmagnetic solids' measured gaps, HSE06 was mostly nearer where PBE0 gave under 5 eV, which averaged 0.5 too wide. PBE0 was nearer above. Beyond 6.5 eV both fell short. The DFT code gives the levels and the moments, and our own scripts find the band edges among them.", "caveats": ["Spin–orbit coupling, which is left out, may narrow this gap. In our tests on 257 tellurides, pooled over methods from PBE and r²SCAN to hybrids and G₀W₀, it took 0.2 eV off the gap in the median, and up to 0.6."]}, "notes": ["The DFT code calculated the crystal as relaxed in r²SCAN+rVV10, with no atom moved, in r²SCANh, which has 10% exact exchange at every range, with the rest of exchange and correlation from r²SCAN."], "values": {"band_gap_by_r²SCANh_in_eV": 1.87}, "structure": {"cell": {"a": 6.157, "c": 12.335}, "sites": [["Zn", "2a", 0, 0, 0], ["In", "2b", 0, 0, 0.5], ["In", "2c", 0, 0.5, 0.25], ["Te", "8g", 0.2134, 0.2648, 0.8676]], "relaxed_in": "r²SCAN+rVV10", "starting_structure": "a calculated one from the Materials Project"}, "notes_on_the_results": {"notes": ["Band gap (r²SCANh): 1.87 eV, direct, at Γ. Spin–orbit coupling, which is left out, may narrow this gap. In our tests on 257 tellurides, pooled over methods from PBE and r²SCAN to hybrids and G₀W₀, it took 0.2 eV off the gap in the median, and up to 0.6. r²SCAN+rVV10's own gap is 1.37 eV, and direct."]}, "run_times": {"this_calculation": ["r²SCANh single point with band energies (7 atoms, 75 k-points, bands at 3 k-points): 22 s on 16 vCPUs (AMD EPYC)."]}}